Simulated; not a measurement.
{"formula": "RbSbF6", "space_group": "R-3", "property": "elastic stiffness", "method": {"name": "r²SCAN, from the stresses under strains of about 1% with the atoms relaxed, at 0 K", "program": "dft", "known_error": "In our tests of r²SCAN on semiconductors and insulators without moments, the bulk modulus was typically 6% from the measured one (167 crystals), and the shear modulus 4%, mostly too high (57)."}, "notes": ["The constants are the independent ones, in Voigt's notation, with x along a and y in the plane of a and b.", "The first three moduli are a polycrystal's, as Hill's means of Reuss's and Voigt's bounds, and they give the sound speeds and the Debye temperature. The hydrostatic bulk modulus is a single crystal's, in the limit of zero pressure. The minimum conductivity is Cahill's estimate of what vibrations alone would carry in the same solid fully disordered, at high temperature, and isn't the crystal's.", "An elastically stable crystal can still have unstable vibrations.", "The values leave out spin–orbit coupling.", "The remaining notes are on the crystal's structure and ground state.", "The gap of a halide in r²SCAN is typically 25 to 35% too narrow, by our tests."], "values": {"bulk_modulus_GPa": 17.5, "shear_modulus_GPa": 10.1, "young_modulus_GPa": 25.4, "poisson_ratio": 0.26, "elastically_stable": true, "elastic_constants_GPa": {"C11": 38.6, "C12": 11.0, "C13": 5.7, "C33": 36.0, "C44": 5.8, "C14": 0.2, "C15": -0.4}, "density_g_per_cm3": 4.14, "hydrostatic_bulk_modulus_GPa": 17.5, "bulk_modulus_bounds_GPa": [17.5, 17.5], "shear_modulus_bounds_GPa": [9.1, 11.1], "universal_anisotropy_index": 1.1, "bulk_over_shear_modulus": 1.73, "young_moduli_along_x_y_z_GPa": [34.9, 34.9, 34.7], "linear_compressibilities_along_x_y_z_per_TPa": [17.6, 17.6, 22.2], "longitudinal_sound_speed_km_per_s": 2.74, "transverse_sound_speed_km_per_s": 1.56, "mean_sound_speed_km_per_s": 1.74, "debye_temperature_K": 205, "minimum_lattice_thermal_conductivity_W_per_m_K": 0.51}, "structure": {"cell": {"a": 7.616, "c": 7.703}, "sites": [["Rb", "3a", 0, 0, 0], ["Sb", "3b", 0, 0, 0.5], ["F", "18f", 0.0585, 0.2236, 0.6454]], "relaxed_in": "r²SCAN", "starting_structure": "a calculated one from the Materials Project"}, "ground_state": {"method": "r²SCAN", "program": "dft", "energy_above_hull_meV_per_atom": 0, "magnetic_order": "none"}, "run_times": {"this_property": ["r²SCAN relaxation in a fixed cell for the elastic constants, 4 runs (8 atoms, 160 k-points): from 10 s (3 steps) to 24 s (4 steps) on 16 vCPUs, summing to 58 s.", "r²SCAN relaxation in a fixed cell for the elastic constants (8 atoms, 160 k-points, 1 step): 8 s on 4 vCPUs (AMD EPYC).", "Together these used 16 vCPU-minutes."]}}